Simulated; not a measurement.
{"formula": "Yb4Ni2C5", "space_group": "Pmm2", "property": "relaxed structure and formation energy", "method": {"name": "r²SCAN", "program": "dft", "known_error": "On alloys and other crystals with few anions or none in our tests, it missed measured formation enthalpies by 0.05 eV per atom and volumes by 1.5% on average."}, "notes": ["The hull is built from a list of measured and predicted phases of these elements, in the same method. Most of those were relaxed by a learned potential and then loosely by DFT, which in a few left the potential's cell as it was.", "In our tests the cohesive energies of 22 transition metals missed by 0.4 eV per atom on average, and a compound carries its elements' errors in proportion.", "The states at the Fermi level are averaged over about 0.1 eV.", "A label such as Yb1 counts that element's sites, in the structure's order.", "The formation energy is relative to fcc Yb, ferromagnetic fcc Ni and graphite.", "Our list of phases has no other structure of this formula, so none was compared.", "r²SCAN binds trivalent Yb too weakly, by about 0.6 eV for each Yb atom beyond its usual error, and divalent YbCl₂ by 0.4, in our tests against measurement. It also puts Yb's filled 4f levels too high, which narrows the gap of a compound of divalent Yb or closes it.", "r²SCAN can give a metal moments that are too large, or that the real one lacks, and can choose the wrong order."], "values": {"formation_energy_eV_per_atom": -0.291, "energy_above_hull_meV_per_atom": 51, "cohesive_energy_eV_per_atom": 5.33, "band_gap_eV": 0.0, "states_at_fermi_level_per_eV_per_atom": 1.57, "unenhanced_sommerfeld_coefficient_mJ_per_K2_per_mol_of_atoms": 3.7, "density_g_per_cm3": 9.53, "volume_Å3_per_atom": 13.77, "magnetic_order": "antiferromagnetic", "kind_of_order_is_decided_in_this_method": true, "net_moment_μB_per_formula_unit": 0.0, "dimensions_of_bonding": 3, "is_polar": true, "nearest_neighbours_Å": {"C–C": 1.36, "Ni–C": 1.92, "Yb–C": 2.36}, "neighbours": {"Yb1": "4 C at 2.62 Å, 8 Ni (4 at 2.84 and 4 at 2.92 Å) and 6 Yb (2 at 3.56, 2 at 3.61 and 2 at 3.66 Å)", "Yb2": "6 C (2 at 2.54, 2 at 2.57 and 2 at 2.75 Å) and 12 Yb at 3.47 to 3.66 Å [YbC₆ octahedron]", "Yb3": "7 C (1 at 2.36, 2 at 2.56 and 4 at 2.60 Å), 2 Ni at 2.86 Å and 9 Yb at 3.47 to 3.66 Å [2 more C at 3.46 Å]", "Ni": "3 C (1 at 1.92, 1 at 1.93 and 1 at 2.06 Å), 1 Ni at 2.66 Å and 6 Yb (2 at 2.84, 2 at 2.86 and 2 at 2.92 Å)", "C1": "6 Yb (2 at 2.36, 2 at 2.54 and 2 at 2.57 Å)", "C2": "1 C at 1.36 Å, 2 Ni at 1.92 and 1.93 Å and 4 Yb (2 at 2.60 and 2 at 2.62 Å)", "C3": "1 C at 1.36 Å, 1 Ni at 2.06 Å (C–C–Ni 65°) and 5 Yb (2 at 2.56, 2 at 2.60 and 1 at 2.75 Å)"}, "lowest_mixture_of_other_formulas": [{"formula": "Yb2C3", "space_group": "P2_1/c", "share_of_atoms": 0.636, "formation_energy_eV_per_atom": -0.347, "structure_is_by_analogy": true}, {"formula": "YbNi2", "space_group": "Fd-3m", "share_of_atoms": 0.218, "formation_energy_eV_per_atom": -0.316, "structure_is_from": "the Materials Project"}, {"formula": "YbNiC2", "space_group": "Amm2", "share_of_atoms": 0.145, "formation_energy_eV_per_atom": -0.362, "structure_is_from": "the Materials Project"}], "energy_above_that_mixture_meV_per_atom": 51}, "structure": {"cell": {"a": 3.558, "b": 11.627, "c": 3.663}, "sites": [["Yb", "1a", 0, 0, 0], ["Yb", "1d", 0.5, 0.5, 0.2116], ["Yb", "2g", 0, 0.2967, 0.7091], ["Ni", "2h", 0.5, 0.1142, 0.5158], ["C", "1b", 0, 0.5, 0.7165], ["C", "2h", 0.5, 0.1653, 1.0156], ["C", "2h", 0.5, 0.2639, 0.216]], "relaxed_in": "r²SCAN", "before_relaxation": {"source": "a calculated one from the Materials Project", "space_group": "Pmm2", "cell": {"a": 3.615, "b": 11.902, "c": 3.741}, "sites": [["Yb", "1a", 0, 0, 0], ["Yb", "1d", 0.5, 0.5, 0.2111], ["Yb", "2g", 0, 0.2914, 0.6821], ["Ni", "2h", 0.5, 0.1129, 0.5131], ["C", "1b", 0, 0.5, 0.719], ["C", "2h", 0.5, 0.1625, 0.9989], ["C", "2h", 0.5, 0.253, 0.2068]]}}, "notes_on_the_results": {"notes": ["DFT reaches this structure both by itself and after a learned potential has taken the relaxation's first steps. No distortion of lower symmetry was looked for, except any that an order of spins or orbitals brings, so the crystal may be unstable against one.", "Through its 4 C, Yb1 shares edges with 4 Yb, and corners with 4 Yb (Yb–C–Yb 152°) and 8 Ni. Through its 6 C, Yb2 shares edges with 12 Yb, and corners with 4 Yb (Yb–C–Yb 179°) and 2 Ni. Through its 7 C, Yb3 shares faces with 2 Yb, edges with 7 Yb and 4 Ni, and corners with 7 Yb. Through its 3 C, Ni shares edges with 4 Yb, and corners with 5 Yb and 2 Ni (Ni–C–Ni 144°).", "The relaxed crystal is itself among the listed phases, one from the Materials Project, and the Materials Project or the COD lists a sample in its space group.", "Its bands and formation energy have no values with spin–orbit coupling, since the run with it ended with other moments than the run without, which may or may not be the coupling's doing. Those runs have no gap, with the coupling or without it."]}, "run_times": {"relaxation_and_ground_state": ["r²SCAN single point, 7 runs (11 atoms): from 46 s (196 k-points, light settings) to 12 min (196 k-points, spin-polarised, light settings) on 4 vCPUs (AMD EPYC), summing to 43 min.", "r²SCAN single point, 20 runs (spin-polarised): from 90 s (22 atoms, 120 k-points, light settings) to 33 min (22 atoms, 112 k-points, light settings) on 16 vCPUs (AMD EPYC), summing to 3.4 h.", "r²SCAN single point (22 atoms, 336 k-points, spin-polarised): 26 min on 32 vCPUs (AMD EPYC).", "r²SCAN relaxation, with its SCF unconverged, 4 runs (spin-polarised): from 56 s (11 atoms, 100 k-points) to 9.1 min (22 atoms, 336 k-points) on 16 vCPUs (AMD EPYC), summing to 18 min.", "r²SCAN relaxation, 4 runs (11 atoms, spin-polarised): from 10 min (100 k-points, 7 steps) to 21 min (270 k-points, 8 steps) on 16 vCPUs (AMD EPYC), summing to 55 min.", "r²SCAN relaxation, 2 runs (22 atoms, spin-polarised): 39 min (336 k-points, 4 steps) and 40 min (120 k-points, 5 steps) on 32 vCPUs (AMD EPYC).", "r²SCAN single point, with its SCF unconverged, 2 runs (22 atoms, spin-polarised): 8.9 min (336 k-points) and 24 min (112 k-points, light settings) on 16 vCPUs (AMD EPYC).", "r²SCAN single point with band energies, with its SCF unconverged (22 atoms, 336 k-points, bands at 218 k-points, spin-polarised): 8.4 min on 16 vCPUs (AMD EPYC).", "r²SCAN single point with band energies (22 atoms, 336 k-points, bands at 218 k-points, spin-polarised): 35 min on 32 vCPUs (AMD EPYC).", "r²SCAN single point with density of states (22 atoms, 60 k-points, 480-point k-mesh for the density of states, spin-polarised): 38 min on 16 vCPUs (AMD EPYC).", "r²SCAN+SOC single point with density of states, with its SCF unconverged (22 atoms, 60 k-points, 480-point k-mesh for the density of states): 23 min on 16 vCPUs (AMD EPYC).", "r²SCAN+SOC single point with density of states (22 atoms, 60 k-points, 480-point k-mesh for the density of states): 52 min on 32 vCPUs (AMD EPYC).", "Together these used 206 vCPU-hours."]}}